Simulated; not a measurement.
{"property": "core-level binding energies and their shifts (XPS)", "surface": "bare α-Al₂O₃(1-102)", "species": "EtOH (ethanol), adsorbed whole. Its O is bonded to 1 Al of the surface. It donates 1 hydrogen bond.", "structure_from": "r²SCAN+rVV10 in our DFT code relaxed it, after a search with a learned potential. It's the lowest structure found in which the adsorbate stays whole, and its reactions, which may lead lower, weren't searched for. In that functional it lies at -1.94 eV from the clean slab and the free adsorbate.", "series": ["Core levels after adsorption of water and the alcohols, ROH, on bare α-Al₂O₃(1-102), changing the group R", "Core levels after adsorption of EtOH on bare Al₂O₃, changing its form and face", "Core levels after adsorption of EtOH on α-Al₂O₃(1-102), changing how the surface is ended"], "slab": "The slab was cut from the bulk crystal, with 3 layers of five planes, of which the lowest is held. Its back is bare and relaxed. Here its cell has 91 O, 60 Al, 2 C and 6 H in all, on 1.22 nm², which makes 0.82 of the added species per nm².", "definition": "A binding energy is the energy that takes one electron out of that atom's core shell, with the other electrons relaxed and the nuclei held, as in the main line of an X-ray photoelectron spectrum (XPS). It counts from the clean face's vacuum level, with the substrate's own lines held where they are on the clean face, as spectra are aligned in practice. A measured spectrum counts from the sample's Fermi level, and so lies several eV lower, so it's the distances between the lines here, the substrate's included, that compare with one. A shift is this line less the other, so that a positive one is a higher binding energy. Its initial-state part is the change in the depth of the shell's Kohn–Sham level without a hole, and its final-state part is the rest, which is negative where the hole is better screened. Satellites, multiplets and vibrations are left out.", "method": "Plane-wave PAW DFT in VASP 6.6.1, in r²SCAN, HSE06 and PBEsol, all on that one structure, with a cutoff of 450 eV, real-space projectors, Gaussian smearing of 0.05 eV, the Γ point, and the Coulomb kernel cut off across the vacuum. The PAW files are O, Al_GW, C and H. Each energy is the difference of two self-consistent total energies, with and without the hole (ΔSCF). The hole is spherical and has no spin, and the rest of the core is frozen. The runs have no spin. The electron leaves the slab. Our own classical correction turns the thin slab, with a hole in every cell, into a thick solid with one hole. It treats the hole as a charge in a layered dielectric (after Komsa and Pasquarello, Phys. Rev. Lett. 110, 095505, 2013), whose permittivity is the slab's own answer to a field in r²SCAN. With a hole the bands' fillings are held, with few or no empty bands, so VASP's warnings of too few bands and of their order are expected. The energy is minimised until a step gains under 3 meV, or for at most 16 steps (twice, if those still gain over 30), in PBEsol from the ground state's orbitals, and then in each other functional from the last one's. That aims at the state which grows out of the ground state, though where the hole pulls an empty level down, electrons can drift into it. Charges are Bader's, from critic2, and count the hole's own. They're only a rough guide to a shift, since a hole makes its atom's basin swell, and the border between two atoms of one element moves easily. So a species' gain of Bader electrons overstates what the hole draws from the slab, most of all where its atom is bonded to the surface. A bond here is a distance within about 0.4 Å of the sum of two covalent radii.", "scale": "The calculation gives only differences, so each functional is made to match one measured line of each element, which no shift depends on: O 1s at 539.9 eV in H2O gas (as given by Ozaki et al., 2016); C 1s at 290.84 eV in CH4 gas (as given by Wang and Chong, 2025); Al 2p3/2 at 72.7 eV from the Fermi level in aluminium (as given by Preobrajenski et al., 2021), with HSE06 made to match r²SCAN on AlCl3 gas instead. ", "known_errors": "Our lab check was on OH, water and small molecules on oxides, half of them on TiO₂. r²SCAN missed 14 measured shifts between two lines of one element in one sample by 0.30 eV on average, or 11% of their mean size (HSE06 by 0.31 eV and PBEsol by 0.29 eV), and by 1.1 at most, and had the right sign in 14 of the 14 of 0.2 eV or more. It missed 4 distances between lines of unlike elements by 0.34 eV on average, or 0.16% (HSE06 by 0.26 eV and PBEsol by 0.53 eV), and by 0.5 at most. That met our own marks. The scale of Al is set in a metallic crystal, and carries over to other materials less well. On such scales r²SCAN's binding energies of gases were off from measurements by -0.1 to +0.1 eV for Sn, -1.2 to -0.3 eV for Ti, -1.1 to -0.3 eV for Cr, +0.3 to +0.4 eV for Fe and +0.2 to +0.9 eV for Co (at most 0.3%), and no other element was tested. A distance between such a line and another element's has that error too, and shifts between like compounds should be surer. On the molecules by which we chose the PAW files, r²SCAN's shifts differed on average from those of all-electron PySCF, whose whole core relaxes, by 0.03 eV for O (2%; 8 molecules; 0.05 eV in the final-state part alone), 0.05 eV for C (1%; 10 molecules; 0.03 eV in the final-state part alone) and 0.15 eV for Al (6%; 6 molecules; 0.09 eV in the final-state part alone). In tests on a few insulators and semiconductors, a line moved by 0.03 eV on average and 0.16 at most with the holes twice as far apart, at the same coverage (21 holes, in PBEsol); by 0.03 eV on average and 0.10 at most with a thicker slab (9 holes, in PBEsol); by 0.01 eV on average and 0.08 at most with a finer k-mesh (15 holes, in PBEsol); by 0.03 eV on average and 0.13 at most with a cutoff of 600 eV and exact projectors (9 holes, in r²SCAN). Between our thin slabs of one compound, the distance of the substrate's own lines from each other varies by up to about 0.4 eV (0.7 in SrTiO₃). No shift of a surface species from a free molecule was checked against measurements, and such a one also has the error of the face's vacuum level. The lines are for this coverage, and include the field of the species in the other cells. In three PBEsol tests outside metals, a quarter of the coverage moved a line by 0.14 to 0.37 eV, or 14 to 27% of the species' change to the vacuum level. A line also depends on its structure: bonds 0.02 Å shorter moved one molecule's Hf 4f by 0.22 eV.", "substrate": {"about": "Its own lines are of a hole on one atom near the clean slab's middle, which is only 4 Å under its outermost atoms, moved by their initial-state shifts to the mean of that element's atoms there.", "binding_energy_eV": {"Al 2p3/2": {"r²SCAN": 79.17, "HSE06": 79.05, "PBEsol": 78.95}, "O 1s": {"r²SCAN": 536.02, "HSE06": 535.91, "PBEsol": 536.13}}, "standard_deviation_of_those_atoms'_levels_in_r²SCAN_eV": {"Al": 0.0, "O": 0.06}, "electronic_permittivity_in_the_slab's_middle_in_r²SCAN": 3.1, "change_of_the_vacuum_level_from_the_clean_face's_in_r²SCAN_eV": -0.6}, "lines": [{"line": "O 1s", "atom": "O1", "which_is": "O in EtOH, bonded to H and C, and to Al of the surface", "atoms_like_it_with_itself": 1, "bond_lengths_ang": {"H": [1.03], "C": [1.44], "surface Al": [1.91]}, "hydrogen_bonds": ["donated to O, 1.59 Å from the H"], "height_over_the_clean_face's_outermost_heavy_atom_ang": 1.4, "binding_energy_eV": {"r²SCAN": 538.63, "HSE06": 538.61, "PBEsol": 538.65}, "shifts": [{"from": "the substrate's own line", "eV": {"r²SCAN": 2.62, "HSE06": 2.7, "PBEsol": 2.52}, "initial-state_part_in_r²SCAN_eV": 1.94, "final-state_part_in_r²SCAN_eV": 0.68}, {"from": "free EtOH's O bonded to H and C", "eV": {"r²SCAN": -0.13, "HSE06": -0.16, "PBEsol": -0.18}, "initial-state_part_in_r²SCAN_eV": 1.53, "final-state_part_in_r²SCAN_eV": -1.66}], "in_r²SCAN": {"bader_charge_without_and_with_the_hole_e": [-1.34, -0.8], "species'_gain_of_bader_electrons_with_the_hole": 0.18, "correction_for_the_hole's_images_already_included_eV": 2.85}}, {"line": "C 1s", "atom": "C2", "which_is": "C in EtOH, bonded to 2 H, O and C", "atoms_like_it_with_itself": 1, "bond_lengths_ang": {"H": [1.09, 1.09], "O": [1.44], "C": [1.51]}, "height_over_the_clean_face's_outermost_heavy_atom_ang": 2.5, "binding_energy_eV": {"r²SCAN": 292.38, "HSE06": 292.42, "PBEsol": 292.31}, "shifts": [{"from": "free EtOH's C bonded to 2 H, O and C", "eV": {"r²SCAN": 0.04, "HSE06": 0.04, "PBEsol": -0.04}, "initial-state_part_in_r²SCAN_eV": 1.15, "final-state_part_in_r²SCAN_eV": -1.11}], "in_r²SCAN": {"bader_charge_without_and_with_the_hole_e": [0.53, -0.56], "species'_gain_of_bader_electrons_with_the_hole": 0.13, "correction_for_the_hole's_images_already_included_eV": 3.02}}, {"line": "C 1s", "atom": "C3", "which_is": "C in EtOH, bonded to 3 H and C", "atoms_like_it_with_itself": 1, "bond_lengths_ang": {"H": [1.09, 1.09, 1.1], "C": [1.51]}, "height_over_the_clean_face's_outermost_heavy_atom_ang": 2.3, "binding_energy_eV": {"r²SCAN": 290.56, "HSE06": 290.58, "PBEsol": 290.51}, "shifts": [{"from": "free EtOH's C bonded to 3 H and C", "eV": {"r²SCAN": -0.17, "HSE06": -0.17, "PBEsol": -0.26}, "initial-state_part_in_r²SCAN_eV": 1.1, "final-state_part_in_r²SCAN_eV": -1.27}], "in_r²SCAN": {"bader_charge_without_and_with_the_hole_e": [-0.03, -1.14], "species'_gain_of_bader_electrons_with_the_hole": 0.12, "correction_for_the_hole's_images_already_included_eV": 2.98}}, {"line": "Al 2p3/2", "atom": "Al4", "which_is": "surface Al bonded to 5 O, and to O of the species", "atoms_like_it_with_itself": 1, "bond_lengths_ang": {"O": [1.78, 1.85, 1.95, 2.03, 2.07], "species O": [1.91]}, "height_over_the_clean_face's_outermost_heavy_atom_ang": -0.2, "binding_energy_eV": {"r²SCAN": 79.3, "HSE06": 79.21, "PBEsol": 79.08}, "shifts": [{"from": "the substrate's own line", "eV": {"r²SCAN": 0.12, "HSE06": 0.16, "PBEsol": 0.13}, "initial-state_part_in_r²SCAN_eV": -0.09, "final-state_part_in_r²SCAN_eV": 0.21}], "in_r²SCAN": {"bader_charge_without_and_with_the_hole_e": [2.51, 2.96], "correction_for_the_hole's_images_already_included_eV": 2.64}}], "agreement_of_the_functionals": {"shifts_whose_sign_they_agree_on": 4, "shifts_whose_sign_they_disagree_on": 0, "other_shifts_within_0.1_eV_of_zero_in_one_or_more": 1, "their_mean_span": "0.09 eV, or 14% of the shifts' mean size"}, "clean_face's_top_atoms'_binding_energies_in_r²SCAN_eV": ["O bonded to 3 Al, 0.0 Å deep: 535.25", "Al bonded to 5 O, 0.4 Å deep: 79.54", "O bonded to 4 Al, 0.9 Å deep: 536.36", "Al bonded to 6 O, 1.7 Å deep: 79.37", "O bonded to 4 Al, 2.1 Å deep: 536.14"], "structure": {"about": "In Å, with z along the outward normal. The atoms with lines are numbered, and the rest of the species and the slab's nearest atoms follow.", "cell_ang": [[10.798, 0.0, 0.0], [0.674, 11.272, 0.0], [0.0, 0.0, 23.0]], "atoms": ["O1 0.00 0.00 0.00", "C2 -0.46 -0.73 1.15", "C3 -0.58 -2.22 0.90", "Al4 -1.04 0.32 -1.57", "H 0.40 -2.65 0.64", "H -1.33 -2.39 0.12", "H -0.92 -2.73 1.79", "H -1.44 -0.30 1.40", "H 0.23 -0.52 1.97", "H 0.91 -0.32 -0.34", "O 2.19 -0.44 -1.29", "O -1.97 1.83 -1.34", "O -2.45 -0.84 -1.33", "O 0.58 1.12 -2.32", "O -1.78 0.26 -3.46", "O -0.20 -1.41 -2.32", "Al 0.02 -3.18 -1.76", "O 1.75 -3.09 -1.35", "Al -1.98 -1.64 -3.03", "O -1.88 -3.38 -2.28", "Al 2.45 1.35 -1.79", "Al -2.88 1.68 -3.02", "Al 1.24 -0.54 -3.08", "Al 3.09 -1.93 -1.77", "O -0.21 -4.95 -1.35", "Al 0.42 2.82 -3.05", "O -1.38 2.96 -3.49", "Al -1.73 3.58 -1.76", "Al -4.16 -0.93 -1.76", "Al -3.52 -4.18 -1.77", "O -4.40 -2.70 -1.35", "O -4.40 0.87 -2.27", "O 0.00 3.66 -1.36", "Al -1.14 -0.02 -5.14"]}, "run_times": ["the ground state of a slab in VASP, in PBEsol and then r²SCAN and then HSE06, with its answer to a field (159 atoms): 1,021 s on 16 vCPUs (Intel Xeon).", "a core hole of a slab in VASP, in PBEsol and then r²SCAN and then HSE06, 4 runs (159 atoms): 645 to 887 s each on 16 vCPUs (AMD EPYC, Intel Xeon)."]}